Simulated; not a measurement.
{"formula": "NaYSi2O6", "space_group": "P2_1/c", "property": "orbital make-up of the electronic states", "method": {"name": "r²SCAN, with Löwdin's projections of the states", "program": "our DFT code", "known_error": "In our tests on 61 crystals, our DFT code and VASP agreed within 0.05 eV on a centre and 1 point on a share nine times in ten, but another choice of orbitals often changes a share by 10 to 60% of itself, and typically moves a centre by 0.1 eV, or by 0.3 for an early metal's d and 0.7 for a metal's p."}, "notes": ["Our DFT code projects the states on free atoms' orbitals, made orthogonal by Löwdin's method, and our own script averages over energy, so counts and shares are approximate.", "A shell's centre is the mean energy of the middle 80% of its filled states, over all its element's atoms, and its marks are the means around their 10% and 90% points. Its count includes its share of the bonds, so a formally empty shell has one too.", "What a shell has below the lowest energy that is counted, as in the 2s bands of N, O and F, is left out, so its count can be short.", "Energies are from the valence-band top, and states are counted down to −12 eV. A shell may have gaps between its marks, so its centre is a mean and needn't be a level. Weight in a distant band can pull a mark far out, and the centre too.", "The shares of the highest filled and the lowest empty state are means over any states that are degenerate with them. Those within 0.3 eV can differ, since a flatter band nearby can outweigh that state.", "The d shell of Y is wide enough to take in part of the neighbours' states, so its weight in the filled states can be too high.", "The remaining notes are on the crystal's structure and ground state.", "The gap in r²SCAN is typically 20 to 30% too narrow, by our tests."], "caution": "Some of these results are doubtful; see the notes after them.", "structure": {"cell": {"a": 5.411, "b": 13.73, "c": 7.6, "beta": 109.7}, "sites": [["Na", "4e", 0.1347, 0.2287, 0.0519], ["Y", "4e", 0.0179, 0.5069, 0.752], ["Si", "4e", 0.4192, 0.637, 0.0673], ["Si", "4e", 0.4297, 0.6406, 0.6431], ["O", "4e", 0.2007, 0.5615, 0.0808], ["O", "4e", 0.2124, 0.5668, 0.5152], ["O", "4e", 0.2659, 0.1355, 0.8327], ["O", "4e", 0.2846, 0.1232, 0.3022], ["O", "4e", 0.3167, 0.7484, 0.0816], ["O", "4e", 0.3867, 0.6222, 0.8452]], "relaxed_in": "r²SCAN", "starting_structure": "a calculated one from the Materials Project"}, "values": {"filled_shells": {"Y 4d": {"electrons_per_atom": 1.1, "centre_eV": -2.39, "lower_mark_eV": -4.3, "upper_mark_eV": -0.8}, "Si 3p": {"electrons_per_atom": 0.9, "centre_eV": -3.93, "lower_mark_eV": -6.9, "upper_mark_eV": -1.4}, "O 2p": {"electrons_per_atom": 5.1, "centre_eV": -2.11, "lower_mark_eV": -5.4, "upper_mark_eV": -0.4}}, "shares_within_0.3_eV_of_the_valence_band_top_percent": {"O 2p": 97, "Y 4d": 1, "Si 3p": 1, "the rest": 2}, "shares_within_0.3_eV_of_the_conduction_band_bottom_percent": {"O 2p": 3, "Si 3p": 2, "the rest": 94}, "shares_of_the_highest_filled_state_percent": {"O 2p": 98, "Y 4d": 1, "the rest": 1}, "shares_of_the_lowest_empty_state_percent": {"O 2p": 1, "Si 3p": 1, "the rest": 97}}, "ground_state": {"method": "r²SCAN", "program": "our DFT code", "energy_above_hull_meV_per_atom": 5, "magnetic_order": "none"}, "notes_on_the_results": {"notes": ["The rest of the states lies in shells that aren't named, such as most elements' outer s, or in no orbital, as between the atoms. At the conduction-band bottom it is so large that the named shells are a poor description. Most metals' empty p shells aren't projected on, so their neighbours' counts and shares take in part of that weight."]}, "run_times": {"this_property": ["Our DFT code, r²SCAN single point with density of states (40 atoms, 60 k-points, 352-point k-mesh for the density of states): 2.6 min on 16 vCPUs (AMD EPYC)."]}}